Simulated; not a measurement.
{"subject": "Segregation of W to the coincidence interface of Rh(111) with Ti(0001)", "series": ["Guests at the coincidence interface of Rh(111) with Ti(0001), in which the guest changes", "W at the interfaces of Rh (fcc), in which the other material or the faces that meet changes"], "method": "Plane-wave PAW r²SCAN, at a cutoff of 450 eV, with no spin–orbit coupling, zero-point energy or entropy. The periodic cell has 148 sites and one guest for every 1.00 nm² of the interface, 10.7 Å from its images. Its size is fixed, and its second interface, whose atoms are held, is 13.2 Å away across the Rh. The learned potential PET-MAD proposed forms at the interface from 27 starts. r²SCAN relaxed 7 of those forms, mostly the likeliest to be lowest. The perfect crystal, in a cell of 108 sites, was searched likewise. The starts had the guest both on sites and in holes, and an atom that it replaces goes to the perfect crystal. A guest beside a vacancy wasn't tried, and a large one may lie lower there. Nor was it tried on the sites of the Ti or inside that, where it may lie lower. Relaxations ran to 0.015 eV/Å, looser than the program's default, on 4 k-points with a Gaussian smearing of 0.25 eV. Each energy is a single point on 25 k-points, at a smearing of 0.15 eV, with a search for lower electronic states, extrapolated to no smearing. In those the program solves a few k-points and interpolates to the rest, which isn't its default, and the search's trials take a coarser mesh. The other cells' meshes are about as dense. The other methods are such single points on r²SCAN's lowest structures, scaled to their own volume of Rh: PBEsol (360 eV, lengths × 0.9943) and RPBE (360 eV, lengths × 1.0142). Neighbours are an element's atoms up to 1.25 times as far as its nearest. A Bader charge is left out where the program warned that the basins are ill-defined. A segregation energy is a form's energy less that of the guest's lowest form in the perfect crystal, so a negative one means that the interface binds it. Whether the guest would dissolve or precipitate isn't tested.", "known_errors": "In our tests on 6 cases at interfaces, twice the area moved the lowest segregation energy by 0.04 eV on average (8% of the mean size, and at most 0.11 eV), and the change in the work of separation by 0.07 eV on average (8% of the mean size, and at most 0.18 eV). Harder searches on other potentials found a form over 0.05 eV lower, in the bulk or at the interface, in none of 20 random cases, and on the faces in 4 of 20. None of those tests had a compound wire or SiO2. ", "lab_check": "Too few measurements could be compared to pass or fail our segregation energies at interfaces. Against the only one, a loosely measured enthalpy at Al's interface with Al₂O₃, r²SCAN bound the guest too weakly, by 57% of the measured size.", "clean_interface": {"method": "r²SCAN", "surface_cells_of_wire_and_partner": [16, 13], "angle_between_their_shortest_lattice_vectors_deg": 13.9, "wire_strain_percent": 0, "partner_principal_strains_percent": [1.6, 1.6], "wire_thickness_A": 13.2, "partner_thickness_A": 9.0, "wire_atoms_in_a_full_layer": 16, "wire_atoms_added_at_the_interface": 0, "wires_outer_layers": [{"atoms": 16, "spacing_from_the_partners_first_layer_A": 2.08}], "pairs_across_the_interface": {"Rh-Ti": {"shortest_A": 2.28, "within_3.62_A": {"pairs_per_nm2": 54.0, "mean_A": 2.86}}}, "work_of_separation_J_m2": 5.47, "work_of_parting_one_layer_within_the_wire_J_m2": 3.25, "found_by": "learned potentials' searches over translations and the number of the wire's atoms, with the lowest forms relaxed in r²SCAN. The orientation and termination were chosen, and the interface was kept sharp."}, "in_the_perfect_crystal": [{"form": "in place of Rh", "r²SCAN": {"site_without_the_guest": {"neighbours": "12 Rh at a mean 2.69 Å", "Voronoi_volume_A3": 13.7}, "guest_to_neighbours_A": {"Rh": [2.67, 2.67, 2.67, 2.67, 2.67, 2.67, 2.67, 2.67, 2.67, 2.67, 2.67, 2.67]}, "guest_Voronoi_volume_A3": 13.5, "largest_move_of_the_host_A": 0.03, "guest_Bader_charge_e": 1.19, "guest_Hirshfeld_moment_muB": 0.0}, "PBEsol": {"guest_Hirshfeld_moment_muB": 0.0}, "RPBE": {"guest_Hirshfeld_moment_muB": 0.0}}], "at_the_interface": [{"form": "in place of Rh, 3.3 Å from the plane", "such_places_per_nm2": 3.0, "r²SCAN": {"site_without_the_guest": {"neighbours": "12 Rh at a mean 2.71 Å", "Voronoi_volume_A3": 14.0}, "guest_to_neighbours_A": {"Rh": [2.65, 2.65, 2.65, 2.66, 2.66, 2.66, 2.67, 2.68, 2.69, 2.73, 2.77, 2.81]}, "guest_Voronoi_volume_A3": 13.7, "largest_move_of_the_host_A": 0.04, "guest_Bader_charge_e": 1.14, "guest_Hirshfeld_moment_muB": 0.0, "segregation_energy_eV": 0.29}, "PBEsol": {"guest_Hirshfeld_moment_muB": 0.0}, "RPBE": {"guest_Hirshfeld_moment_muB": 0.0}}, {"form": "in place of Rh, 3.3 Å from the plane", "such_places_per_nm2": 3.0, "r²SCAN": {"site_without_the_guest": {"neighbours": "12 Rh at a mean 2.71 Å", "Voronoi_volume_A3": 14.0}, "guest_to_neighbours_A": {"Rh": [2.64, 2.65, 2.65, 2.66, 2.66, 2.66, 2.66, 2.67, 2.67, 2.73, 2.78, 2.8]}, "guest_Voronoi_volume_A3": 13.7, "largest_move_of_the_host_A": 0.04, "guest_Bader_charge_e": 1.14, "guest_Hirshfeld_moment_muB": 0.0, "segregation_energy_eV": 0.3}}, {"form": "in place of Rh, 3.3 Å from the plane", "such_places_per_nm2": 3.0, "r²SCAN": {"site_without_the_guest": {"neighbours": "12 Rh at a mean 2.71 Å", "Voronoi_volume_A3": 14.0}, "guest_to_neighbours_A": {"Rh": [2.64, 2.64, 2.65, 2.66, 2.66, 2.67, 2.67, 2.7, 2.7, 2.74, 2.76, 2.77]}, "guest_Voronoi_volume_A3": 13.7, "largest_move_of_the_host_A": 0.04, "guest_Bader_charge_e": 1.14, "guest_Hirshfeld_moment_muB": 0.0, "segregation_energy_eV": 0.32}}, {"form": "in place of Rh, 3.3 Å from the plane", "such_places_per_nm2": 3.0, "r²SCAN": {"site_without_the_guest": {"neighbours": "12 Rh at a mean 2.70 Å", "Voronoi_volume_A3": 13.9}, "guest_to_neighbours_A": {"Rh": [2.62, 2.63, 2.65, 2.66, 2.66, 2.67, 2.67, 2.68, 2.69, 2.7, 2.78, 2.8]}, "guest_Voronoi_volume_A3": 13.7, "largest_move_of_the_host_A": 0.05, "guest_Bader_charge_e": 1.14, "guest_Hirshfeld_moment_muB": 0.0, "segregation_energy_eV": 0.33}}, {"form": "in place of Rh, 3.3 Å from the plane", "such_places_per_nm2": 3.0, "r²SCAN": {"site_without_the_guest": {"neighbours": "12 Rh at a mean 2.70 Å", "Voronoi_volume_A3": 13.9}, "guest_to_neighbours_A": {"Rh": [2.61, 2.65, 2.65, 2.66, 2.66, 2.66, 2.67, 2.69, 2.7, 2.73, 2.75, 2.78]}, "guest_Voronoi_volume_A3": 13.6, "largest_move_of_the_host_A": 0.05, "guest_Bader_charge_e": 1.14, "guest_Hirshfeld_moment_muB": 0.0, "segregation_energy_eV": 0.35}}, {"form": "in place of Rh, 3.4 Å from the plane (the tightest site)", "such_places_per_nm2": 1.0, "r²SCAN": {"site_without_the_guest": {"neighbours": "12 Rh at a mean 2.69 Å", "Voronoi_volume_A3": 13.7}, "guest_to_neighbours_A": {"Rh": [2.63, 2.63, 2.63, 2.65, 2.65, 2.66, 2.7, 2.7, 2.7, 2.71, 2.71, 2.71]}, "guest_Voronoi_volume_A3": 13.5, "largest_move_of_the_host_A": 0.05, "guest_Bader_charge_e": 1.14, "guest_Hirshfeld_moment_muB": 0.0, "segregation_energy_eV": 0.38}}, {"form": "in place of Rh, 1.0 Å from the plane (the roomiest site)", "such_places_per_nm2": 3.0, "r²SCAN": {"site_without_the_guest": {"neighbours": "3 Ti at a mean 2.71 Å and 9 Rh at a mean 2.72 Å", "Voronoi_volume_A3": 14.1}, "guest_to_neighbours_A": {"Rh": [2.56, 2.56, 2.59, 2.6, 2.63, 2.69, 2.7, 2.71, 2.75], "Ti": [2.73, 2.9, 3.28]}, "guest_Voronoi_volume_A3": 14.0, "largest_move_of_the_host_A": 0.12, "guest_Hirshfeld_moment_muB": 0.0, "segregation_energy_eV": 1.43}}], "lowest_form": {"segregation_energy_eV": {"r²SCAN": 0.29, "PBEsol": 0.22, "RPBE": 0.25}, "agreement": "The methods agree on the sign. In r²SCAN, PBEsol and RPBE the guest prefers the bulk. They span 0.07 eV, or 24% of the largest."}, "cohesion": {"method": "The cell is parted between its two materials by 13 Å of vacuum, with a dipole correction, and relaxed. The change in the work of separation is the guest's energy on the faces less that in its lowest form at the interface (Rice and Wang's measure), so a positive one strengthens it and a negative one embrittles it. This is ideal brittle parting, with no plasticity, and it matters only as far as the guest gathers there. r²SCAN relaxed 4 of the potential's forms on the faces. The two materials stay joined at the cell's second interface.", "lab_check": "This sort missed its lab check, of the sign of a guest's effect on adhesion. With the guest in the lowest form that counted on either face, r²SCAN (in some cases r²SCAN+rVV10) had the right sign in 12 of 13 cases where it lowers a measured adhesion, and in 6 of 11 where it raises one (3 of 11 before we found values on oxides' faces unsound, and stopped counting them). With the guest kept on the wire's face those were 9 of 13 and 9 of 11. Most of the measurements are loose, and a bare face can be far more reactive than a real one.", "doubts": ["Some of these results are doubtful; see the notes after them."], "with_the_guest_on_the_face_of_the_wire": {"form": "in place of Rh, 2.1 Å beneath the outermost plane of the face of Rh", "r²SCAN": {"site_without_the_guest": {"neighbours": "12 Rh at a mean 2.68 Å", "Voronoi_volume_A3": 13.6}, "guest_to_neighbours_A": {"Rh": [2.6, 2.6, 2.6, 2.66, 2.66, 2.66, 2.66, 2.66, 2.66, 2.73, 2.74, 2.74]}, "guest_Voronoi_volume_A3": 13.3, "largest_move_of_the_host_A": 0.03, "guest_Bader_charge_e": 1.24, "guest_Hirshfeld_moment_muB": 0.03, "change_in_work_function_eV": -0.04, "segregation_energy_eV": -0.3}, "PBEsol": {"guest_Hirshfeld_moment_muB": 0.0}, "RPBE": {"guest_Hirshfeld_moment_muB": 0.0}, "change_in_work_of_separation_eV_per_guest": {"r²SCAN": -0.59, "PBEsol": -0.48, "RPBE": -0.52}}, "with_the_guest_on_the_face_of_the_other_material": {"form": "added, 1.6 Å beyond the outermost plane of the face of Ti", "r²SCAN": {"guest_to_neighbours_A": {"Ti": [2.4, 2.42, 2.71, 2.92]}, "largest_move_of_the_host_A": 0.29, "guest_Hirshfeld_moment_muB": 1.14, "change_in_work_function_eV": -0.05}, "PBEsol": {"guest_Hirshfeld_moment_muB": 0.07}, "RPBE": {"guest_Hirshfeld_moment_muB": 0.61}}, "notes_on_the_results": {"doubts": ["In r²SCAN, PBEsol and RPBE, on the faces, the cell without the guest is magnetic, and the guest can change its moments.", "The clean Rh parts more easily within itself, so this isn't where the joint would break, and its own atoms may also gain by staying on the other face."]}}, "structure": {"about": "The lowest form at the interface, relaxed in r²SCAN, in Å, from the guest outwards. The interface is normal to z.", "cell": [[10.749, 0.0, 0.0], [-5.375, 9.309, 0.0], [-5.375, 3.103, 22.149]], "atoms": "W 0.00 0.00 0.00; Rh 1.33 -2.29 0.01; Rh -1.31 2.30 0.01; Rh 0.01 -1.53 -2.17; Rh 2.65 0.02 -0.02; Rh -2.66 -0.03 -0.02; Rh -1.32 0.77 -2.18; Rh 1.33 0.78 -2.18; Rh -1.32 -2.33 0.00; Rh 1.36 2.33 0.01; Rh 1.32 -0.70 2.28; Rh 0.03 1.59 2.27; Rh -1.41 -0.84 2.28; Rh -2.62 1.47 2.27; Rh -2.68 -1.57 -2.20; Rh 2.69 -1.54 -2.20; Rh 0.02 3.11 -2.20; Rh 0.02 -3.10 2.34; Rh 2.74 1.63 2.26; Ti -0.71 0.28 4.33; Rh 4.02 -0.68 2.16; Rh -3.98 2.34 -0.03; Rh 4.02 -2.30 -0.02; Rh 2.68 -3.00 2.30; Rh 0.04 -4.63 0.00; Rh -4.00 0.78 -2.21; Rh -1.31 -0.78 -4.38; Rh 1.36 -3.86 -2.19; Rh -2.66 3.11 -2.20; Rh -1.32 -3.88 -2.19; Rh 1.36 -0.77 -4.38; Rh 0.03 1.56 -4.39; Rh 2.71 3.10 -2.20; Rh 4.04 0.79 -2.21; Rh -1.31 3.85 2.30; Rh 1.32 3.88 2.30; Rh -4.09 -0.85 2.18; Rh -2.71 -3.18 2.30; Ti 2.07 0.88 4.37; Ti 1.29 -1.99 4.37; Ti -1.58 -2.55 4.36; Rh -5.35 0.00 -0.06; Rh 2.70 -4.63 0.01; Rh -2.67 1.55 -4.40; Rh 0.02 -3.11 -4.41; Ti 0.02 3.12 4.42; Rh 2.72 1.58 -4.41; Ti -3.61 -0.34 4.35; Ti -2.95 2.47 4.35; Rh -5.26 1.52 2.15; Rh -3.92 3.88 2.29; Rh -4.01 -0.78 -4.37; Rh -2.67 -3.10 -4.38; Rh 4.04 -0.77 -4.37; Rh -1.33 3.87 -4.39; Rh 2.69 -3.10 -4.38; Rh 4.04 -3.87 -2.19; Rh 1.36 3.89 -4.38; Rh 5.39 -1.55 -2.20; Ti 4.21 -1.33 4.33; Rh 5.29 -3.11 2.24; Rh -5.34 3.12 -2.19; Rh 0.04 0.02 -6.58; Ti -0.37 -1.40 6.61; Ti 0.46 1.44 6.66; Ti -2.05 5.19 4.33; Rh -2.64 -0.02 -6.55; Rh -6.67 2.34 -0.03; Rh -5.35 1.57 -4.37; Ti -2.40 0.74 6.63; Rh -4.01 3.88 -4.38; Rh 2.71 0.04 -6.56; Rh -1.31 2.32 -6.58; Rh 1.36 -2.31 -6.58; Ti 2.53 -0.71 6.61; Rh -1.34 -2.33 -6.58; Rh 5.38 -4.65 0.00; Rh 1.36 2.36 -6.58; Rh 6.73 -2.36 -0.03; Ti -5.92 1.71 4.33; Rh 5.38 -3.11 -4.38; Ti -3.30 -2.11 6.61; Ti 1.69 -3.60 6.61; Ti -1.65 3.57 6.66; Rh -6.61 3.85 2.28; Rh -3.99 2.31 -6.56; Rh 4.01 -2.34 -6.55; Ti 1.26 4.34 6.65; Ti -5.02 4.56 4.36; Rh 0.03 -4.65 -6.59; Rh 4.06 2.37 -6.56; Rh 6.74 -3.89 -2.19; Ti 6.33 -3.28 4.34; Rh 5.39 0.01 -6.52; Ti -5.36 0.02 6.58; Ti -4.54 2.85 6.60; Rh 2.71 -4.67 -6.58; Ti 4.56 -2.90 6.63; Rh -6.70 3.90 -4.39; Rh -1.28 0.70 -8.87; Ti -0.79 0.27 8.97; Rh 0.00 -1.58 -8.88; Rh 1.44 0.86 -8.87; Ti 2.13 0.93 8.94; Ti 1.29 -1.91 8.96; Rh -8.02 4.65 0.01; Rh 2.65 -1.46 -8.83; Rh -2.71 -1.64 -8.83; Rh 0.02 3.11 -8.90; Ti -1.64 -2.58 8.96; Ti 0.02 3.11 9.00; Rh -3.98 0.68 -8.75; Rh 6.70 -2.33 -6.55; Ti -3.68 -0.45 8.92; Rh 5.37 -4.66 -6.58; Ti -2.93 2.38 8.94; Rh 4.12 0.86 -8.75; Rh -2.65 3.01 -8.87; Rh 1.34 -3.84 -8.88; Rh -1.29 -3.87 -8.88; Ti -7.90 3.88 4.32; Rh 2.75 3.19 -8.87; Ti 4.16 -1.21 8.92; Ti -7.45 2.20 6.64; Rh 5.29 -1.52 -8.75; Rh 3.95 -3.87 -8.87; Ti -4.52 -3.28 8.94; Ti -2.04 5.23 8.97; Ti -6.62 5.03 6.61; Rh -5.26 3.12 -8.83; Ti -5.79 1.69 8.92; Ti 0.77 -0.26 -10.90; Ti -2.04 -0.83 -10.92; Ti -1.25 2.00 -10.93; Ti -4.97 4.52 8.96; Ti 1.61 2.57 -10.93; Rh 8.05 -4.64 -6.58; Ti 0.02 -3.09 -10.98; Ti 3.64 0.36 -10.91; Ti 3.00 -2.45 -10.92; Rh 6.64 -3.84 -8.87; Ti -4.17 1.35 -10.91; Ti 2.09 -5.16 -10.90; Ti -7.87 3.84 8.97; Ti 5.96 -1.69 -10.91; Ti 5.07 -4.54 -10.93; Ti 7.94 -3.86 -10.90; Ti 9.84 -6.00 -10.92"}, "run_times": ["relaxations with the learned potential PET-MAD, which propose the guest's sites, 3 runs (108 to 148 atoms): 104 to 359 s each on 16 vCPUs (AMD EPYC).", "r²SCAN relaxation, 13 runs (108 to 148 atoms): 100 to 2,094 s each on 8 vCPUs (AMD EPYC, AMD EPYC 9755, Intel Xeon).", "r²SCAN single point, with a search for lower electronic states, in the DFT code, 3 runs (108 to 148 atoms): 33 to 48 s each on one H200.", "PBEsol stresses of the perfect crystal, for its lattice, in the DFT code (1 atoms): 6 s on 16 vCPUs (AMD EPYC).", "PBEsol single point, with a search for lower electronic states, in the DFT code, 2 runs (108 atoms): 133 to 144 s each on 8 vCPUs (AMD EPYC).", "RPBE stresses of the perfect crystal, for its lattice, in the DFT code (1 atoms): 5 s on 16 vCPUs (AMD EPYC).", "RPBE single point, with a search for lower electronic states, in the DFT code, 2 runs (108 atoms): 238 to 247 s each on 8 vCPUs (AMD EPYC).", "r²SCAN single point, with a search for lower electronic states, in the DFT code, 8 runs (148 atoms): 1,129 to 3,527 s each on 16 vCPUs (AMD EPYC, Intel Xeon).", "PBEsol single point, with a search for lower electronic states, in the DFT code, 2 runs (148 atoms): 579 to 2,052 s each on 16 vCPUs (Intel Xeon).", "RPBE single point, with a search for lower electronic states, in the DFT code, 2 runs (148 atoms): 500 to 854 s each on 16 vCPUs (AMD EPYC).", "r²SCAN relaxation (148 atoms): 29 s on one H200.", "r²SCAN relaxation, in which at least one calculation stopped for want of memory, 2 runs: 3,487 to 4,995 s each on 16 vCPUs (Intel Xeon).", "r²SCAN relaxation, 5 runs (148 to 149 atoms): 34 to 87 s each on one H100.", "r²SCAN single point, with a search for lower electronic states, in the DFT code, 2 runs (148 to 149 atoms): 54 to 62 s each on one H100.", "PBEsol single point, with a search for lower electronic states, in the DFT code, 3 runs (148 to 149 atoms): 42 to 48 s each on one H100.", "RPBE single point, with a search for lower electronic states, in the DFT code, 3 runs (148 to 149 atoms): 31 to 35 s each on one H100."]}